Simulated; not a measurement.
{"formula": "CrMnP2", "space_group": "P2_1/m", "property": "orbital make-up of the electronic states", "method": {"name": "r²SCAN, with Löwdin's projections of the states", "program": "our DFT code", "known_error": "In our tests on 61 crystals, our DFT code and VASP agreed within 0.05 eV on a centre and 1 point on a share nine times in ten, but another choice of orbitals often changes a share by 10 to 60% of itself, and typically moves a centre by 0.1 eV, or by 0.3 for an early metal's d and 0.7 for a metal's p."}, "notes": ["Our DFT code projects the states on free atoms' orbitals, made orthogonal by Löwdin's method, and our own script averages over energy, so counts and shares are approximate.", "A shell's centre is the mean energy of the middle 80% of its filled states, over all its element's atoms, and its marks are the means around their 10% and 90% points. Its count includes its share of the bonds, so a formally empty shell has one too.", "Energies are from the Fermi level, and states are counted down to −12 eV, or −17 for Cr 3d and P 3p. A shell may have gaps between its marks, so its centre is a mean and needn't be a level. Weight in a distant band can pull a mark far out, and the centre too.", "Densities of states are of both spins, and are converged to about 5%, except beside narrow peaks and in dips. Those at the Fermi level are averaged over about 0.1 eV, so beside a steep edge they take in its tail.", "The rest of the states lies in shells that aren't named, such as most elements' outer s, or in no orbital, as between the atoms. Most metals' empty p shells aren't projected on, so their neighbours' counts and shares take in part of that weight.", "The remaining notes are on the crystal's structure and ground state.", "r²SCAN puts the magnetic metals Cr, Fe and Co too low in energy beside many of their compounds, so one that has been made can seem unstable, most of all where that element is among its competing phases.", "r²SCAN can give a metal moments that are too large, or that the real one lacks, and can choose the wrong order."], "caution": "The crystal's structure or ground state is in some doubt; see the notes after the results.", "values": {"filled_shells": {"Cr 3d": {"electrons_per_atom": 5.1, "centre_eV": -2.47, "lower_mark_eV": -5.8, "upper_mark_eV": -0.7}, "Mn 3d": {"electrons_per_atom": 5.6, "centre_eV": -3.25, "lower_mark_eV": -5.3, "upper_mark_eV": -1.1}, "P 3p": {"electrons_per_atom": 3.8, "centre_eV": -4.02, "lower_mark_eV": -6.2, "upper_mark_eV": -1.5}}, "states_at_the_fermi_level_per_eV_per_atom": 0.43, "mean_states_per_eV_per_atom_in_ranges_from_the_fermi_level": {"−1.5 to 0 eV": 0.53, "−0.3 to 0 eV": 0.38, "0 to 0.3 eV": 0.44, "0 to 1.5 eV": 0.58}, "shares_at_the_fermi_level_percent": {"Mn 3d": 37, "Cr 3d": 32, "P 3p": 22, "the rest": 9}, "states_at_the_fermi_level_per_eV_per_atom_of_its_element": {"Cr 3d": 0.54, "Mn 3d": 0.63, "P 3p": 0.19}}, "structure": {"cell": {"a": 5.609, "b": 3.451, "c": 5.935, "beta": 89.91}, "sites": [["Cr", "2e", 0.0031, 0.25, 0.2224], ["Mn", "2e", 0.5053, 0.25, 0.2665], ["P", "2e", 0.2282, 0.25, 0.5818], ["P", "2e", 0.7307, 0.25, 0.9123]], "relaxed_in": "r²SCAN", "starting_structure": "a calculated one from the Open Quantum Materials Database"}, "ground_state": {"method": "r²SCAN", "program": "our DFT code", "energy_above_hull_meV_per_atom": 16, "magnetic_order": "antiferromagnetic"}, "notes_on_the_results": {"notes": ["Within 1.5 eV of the Fermi level the density of states, per eV and atom and averaged over about 0.1 eV, is highest (0.95) at +1.40 eV. Within 1.5 eV of the Fermi level it is lowest (0.37) at −0.20 eV.", "The remaining notes are on the crystal's structure and ground state.", "Another structure of this formula, one from the Materials Project in space group Pmc2_1, lies 10 meV per atom below the crystal.", "Against the structure on which the magnetic orders were first compared, the lowest one's relaxation strains the crystal by up to 1.5% and shifts atoms by up to 0.17 Å."]}, "run_times": {"this_property": ["Our DFT code, r²SCAN single point with density of states (16 atoms, 210 k-points, 1,368-point k-mesh for the density of states, spin-polarised): 2.1 min on 16 vCPUs (AMD EPYC)."]}}